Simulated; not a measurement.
{"formula": "C36H38N4O2", "space_group": "C2", "property": "effective masses", "method": {"name": "r²SCAN+rVV10 without spin–orbit coupling or phonons, as the bare bands' conductivity masses, averaged over each edge's carriers at 300 K", "program": "The DFT code and BoltzTraP2 26.3.1"}, "notes": ["A carrier's mass is the harmonic mean over directions.", "The distance to the next band is the least at one k-point, among the states within 0.1 eV of the edge.", "A density-of-states mass gives the effective density of states at 300 K, and can lie under the conductivity mass where a band isn't parabolic.", "Values are capped at 50 mₑ. A heavier mass is only rough, and the interpolation's noise can make it far too light.", "Coordinates of k are in the reciprocal axes of the conventional cell.", "The remaining notes are on the crystal's structure and ground state.", "In a crystal of molecules, the gap in r²SCAN+rVV10 was typically 35 to 45% narrower than by G₀W₀ in our tests."], "structure": {"cell": {"a": 16.207, "b": 9.35, "c": 10.056, "beta": 110.35}, "sites": [["C", "4c", 0.0127, 0, 0.2567], ["C", "4c", 0.0247, 0.1474, 0.2806], ["C", "4c", 0.0487, 0.5756, 0.0214], ["C", "4c", 0.0518, 0.9252, 0.6983], ["C", "4c", 0.0612, 0.9267, 0.1834], ["C", "4c", 0.0802, 0.2245, 0.2296], ["C", "4c", 0.0942, 0.471, 0.9764], ["C", "4c", 0.0967, 0.6885, 0.1072], ["C", "4c", 0.104, 0.5023, 0.6234], ["C", "4c", 0.1147, 0.008, 0.1282], ["C", "4c", 0.1205, 0.6407, 0.5564], ["C", "4c", 0.1231, 0.1538, 0.1499], ["C", "4c", 0.1435, 0.7634, 0.664], ["C", "4c", 0.1568, 0.9083, 0.6012], ["C", "4c", 0.185, 0.4791, 0.01], ["C", "4c", 0.1878, 0.6962, 0.1405], ["C", "4c", 0.1936, 0.6181, 0.4959], ["C", "4c", 0.2314, 0.5931, 0.0904], ["H", "4c", 0.0114, 0.2001, 0.6608], ["H", "4c", -0.0022, 0.7425, 0.1858], ["H", "4c", 0.0499, 0.5129, 0.6636], ["H", "4c", 0.0576, 0.3832, 0.9125], ["H", "4c", 0.0605, 0.672, 0.4696], ["H", "4c", 0.0888, 0.3387, 0.248], ["H", "4c", 0.0892, 0.4146, 0.5468], ["H", "4c", 0.1402, 0.9057, 0.4863], ["H", "4c", 0.1472, 0.9556, 0.064], ["H", "4c", 0.1629, 0.4732, 0.713], ["H", "4c", 0.1632, 0.2138, 0.1032], ["H", "4c", 0.1733, 0.5379, 0.4119], ["H", "4c", 0.2025, 0.7324, 0.7528], ["H", "4c", 0.2096, 0.7153, 0.4496], ["H", "4c", 0.2224, 0.9528, 0.6511], ["H", "4c", 0.1978, 0.1001, 0.8812], ["H", "4c", 0.2192, 0.3967, 0.9735], ["H", "4c", 0.2248, 0.7801, 0.2102], ["H", "4c", 0.2538, 0.5805, 0.578], ["O", "4c", 0.0952, 0.0044, 0.6308], ["N", "4c", 0.0506, 0.7824, 0.1632], ["N", "4c", 0.0733, 0.7927, 0.7207]], "relaxed_in": "r²SCAN+rVV10", "starting_structure": "a measured one from the Crystallography Open Database"}, "values": {"electron_mass_mₑ": 3.7, "electron_masses_by_direction_mₑ": {"along a": 1.8, "along b": 4.4, "normal to the ab plane": 21}, "electron_density_of_states_mass_mₑ": 3.7, "effective_density_of_conduction_states_at_300_K_per_cm3": 1.8e+20, "conduction_bottom_at": "zone-boundary point k = (1, 0, −0.5)", "distance_to_the_next_conduction_band_eV": 0.01, "hole_mass_mₑ": 27, "hole_masses_by_direction_mₑ": {"along b": 17, "at 3° from c": 25, "at 3° from the normal to the bc plane": "over 50"}, "hole_density_of_states_mass_mₑ": 12, "effective_density_of_valence_states_at_300_K_per_cm3": 1e+21, "valence_top_at": "zone-boundary point k = (0.5, 0.5, −0.5)", "distance_to_the_next_valence_band_eV": 0.09}, "ground_state": {"method": "r²SCAN+rVV10", "program": "dft", "energy_above_hull_meV_per_atom": 158, "magnetic_order": "none"}, "notes_on_the_results": {"notes": ["Holes, whose edge lies at the zone-boundary point k = (0.5, 0.5, −0.5): 17.0 mₑ along b, 25.0 at 3° from c and 73 at 3° from the normal to the bc plane, with a harmonic mean of 26.7. Their density-of-states mass, with all bands and valleys, is 11.9 mₑ. At the edge's own wavevector, the next band lies 0.13 eV lower. Among the states within 0.1 eV of the edge, that vertical distance falls to about 0.09 eV.", "The remaining notes are on the crystal's structure and ground state.", "Its volume ends 7% smaller than in the measured structure from which it began. The calculation leaves out thermal and zero-point expansion."], "on_the_method": {"known_error": "We have no test on crystals of molecules or on bands as narrow as its electrons' and holes', whose masses depend strongly on the functional, and whose real carriers often hop as small polarons."}}, "run_times": {"this_property": ["r²SCAN+rVV10 single point with band energies, 5 runs (80 atoms, 18 k-points): from 35 s (bands at 25 k-points) to 3.5 min (bands at 320 k-points) on 16 vCPUs (Intel Xeon), summing to 11 min.", "BoltzTraP2, band interpolation and Boltzmann transport (80 atoms, 5 bands, 423 irreducible k-points): 3 s on 4 vCPUs (AMD EPYC).", "Together these used 3.0 vCPU-hours."]}}